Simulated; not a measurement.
{"formula": "Ag2Te", "space_group": "P-3m1", "property": "one free layer's structure and bands, and the energy to peel it off the crystal", "method": {"name": "r²SCAN+rVV10, with HSE06 for the gap that is marked so", "program": "dft", "known_error": "In our tests its exfoliation energies lay within the wide scatter of measurements for three crystals and 35% under the one measurement for a fourth, the gaps of 11 monolayers were on average a fifth narrower than tunnelling spectra give on a substrate (which itself narrows them), and the ionisation energies of three dichalcogenides were within 0.15 eV of the usual values on a substrate, so that with the narrow gaps their affinities came out 0.4 to 0.6 eV too large, while wide-gap BN's ionisation energy was 1.5 eV too small. Those tests were all without HSE06."}, "notes": ["The layer's other figures leave out spin–orbit coupling.", "The shortest contact between the crystal's layers is Te–Te.", "The layer was relaxed with about 14 Å of vacuum between its images, keeping its symmetry, and wasn't tested for distortions or unstable vibrations. Its cell is converged to about 0.3% by its stress, with any steps made between relaxations in fixed cells.", "The space group and the ground state are the bulk crystal's, as are the sizes of the errors in the later notes, though their warnings about the method hold for the layer too.", "The remaining notes are on the crystal's structure and ground state.", "r²SCAN+rVV10 puts Cu's and Ag's filled d levels too high, so such a compound's gap is typically 0.6 to 1.1 eV too narrow, and can close.", "With spin–orbit coupling a gap in r²SCAN+rVV10 is usually too narrow, so it needn't be nearer the real one than the gap without."], "caution": "Some of these results are doubtful; see the notes after them.", "values": {"exfoliation_energy_meV_per_Å2": 23.6, "exfoliation_energy_meV_per_atom": 75, "layer_band_gap_eV": 0.71, "layer_gap_is_direct": true, "layer_valence_top_at": "Γ", "layer_conduction_bottom_at": "Γ", "layer_band_gap_hse06_eV": 1.16, "layer_band_gap_with_spin_orbit_eV": 0.56, "layer_ionisation_energy_eV": 4.83, "layer_electron_affinity_eV": 4.11, "layer_magnetic_order": "none", "layer_thickness_between_outermost_nuclei_Å": 4.51, "layer_strain_when_freed_percent": -0.2, "layer_spacing_in_the_crystal_Å": 7.4, "shortest_contact_between_layers_Å": 3.97}, "structure": {"free_layer": {"layer_group_in_its_standard_setting": "p-3m1", "cell": {"a": 4.684, "b": 4.684, "gamma": 120.0}, "columns": ["element", "x", "y", "height_Å"], "atoms": [["Ag", 0.0, 0.0, -1.534], ["Ag", 0.3333, 0.6667, -0.58], ["Ag", 0.6667, 0.3333, 0.58], ["Ag", 0.0, 0.0, 1.534], ["Te", 0.6667, 0.3333, -2.257], ["Te", 0.3333, 0.6667, 2.257]], "relaxed_in": "r²SCAN+rVV10"}, "bulk_crystal": {"cell": {"a": 4.694, "c": 7.403}, "sites": [["Ag", "2c", 0, 0, 0.2078], ["Ag", "2d", "1/3", "2/3", 0.0799], ["Te", "2d", "1/3", "2/3", 0.6963]], "relaxed_in": "r²SCAN+rVV10", "starting_structure": "a calculated one from the Alexandria database"}}, "ground_state": {"method": "r²SCAN+rVV10", "program": "dft", "energy_above_hull_meV_per_atom": 15, "magnetic_order": "none"}, "notes_on_the_results": {"notes": ["Where the edges lie is less sure than the gap, since other valleys may come close.", "In HSE06, by the DFT code, at the same positions and without spin–orbit coupling, the layer's gap is 1.16 eV, direct or nearly so. The crystal's gap in HSE06 is 0.49 eV.", "In the DFT code's r²SCAN+rVV10, the layer's gap is 0.56 eV with spin–orbit coupling and 0.71 eV without.", "The remaining notes are on the crystal's structure and ground state.", "The crystal's relaxation began in space group C2/m with 6 atoms in the primitive cell, and ended within 0.03 Å of the higher symmetry of space group P-3m1.", "The crystal lies 15 meV per atom above another structure of this formula, a measured one (COD 2001429) in space group P2_1/c."]}, "run_times": {"this_property": ["r²SCAN+rVV10 single point, 8 runs (6 atoms): from 7 s (36 k-points, cell with vacuum) to 24 s (245 k-points) on 4 vCPUs, summing to 1.9 min.", "r²SCAN+rVV10 relaxation in a fixed cell, 3 runs (6 atoms, 49 k-points, cell with vacuum): from 10 s (4 steps) to 11 s (5 steps) on 4 vCPUs, summing to 32 s.", "r²SCAN+rVV10 single point with band energies, 2 runs (6 atoms, 49 k-points, bands at 73 k-points, cell with vacuum): 9 s each on 16 vCPUs (AMD EPYC).", "r²SCAN+rVV10 single point with band energies, 2 runs (6 atoms, 49 k-points, bands at 11 k-points, cell with vacuum): 10 s each on 4 vCPUs (Intel Xeon).", "HSE06 single point with band energies, 3 runs (6 atoms): from 19 s (108 k-points, bands at 3 k-points) to 28 s (108 k-points, bands at 6 k-points) on 16 vCPUs (AMD EPYC), summing to 75 s.", "HSE06 single point, 2 runs (6 atoms): 14 s (108 k-points) and 23 s (72 k-points, cell with vacuum) on 16 vCPUs (AMD EPYC).", "r²SCAN+rVV10+SOC single point with band energies, 2 runs (6 atoms, 36 k-points, cell with vacuum): 9 s (bands at 9 k-points) and 9 s (with a search for the band edges over many further k-points) on 16 vCPUs (AMD EPYC).", "Together these used 50 vCPU-minutes."]}}